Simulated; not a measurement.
{"formula": "CaLa2Te3", "space_group": "P-3m1", "property": "plasma frequency and Fermi velocity", "method": {"name": "r²SCAN+rVV10", "program": "The DFT code and BoltzTraP2 26.3.1", "known_error": "In our tests on 28 metals, its plasma frequencies missed the measured ones by 13% in the median and were mostly too high, most of all in the magnets Fe and FeSn, at 1.7 and 2.6 times the measured."}, "notes": ["BoltzTraP2 interpolated the bands from 2234 irreducible k-points. The sums over the Fermi surface are at 300 K, without spin–orbit coupling. The plasma frequency is Drude's, unscreened. All electrons are taken to have one mean free path λ, which isn't calculated. Correlations that make electrons heavier are left out."], "structure": {"cell": {"a": 4.535, "c": 11.176}, "sites": [["Ca", "1a", 0, 0, 0], ["La", "2d", "1/3", "2/3", 0.3387], ["Te", "1b", 0, 0, 0.5], ["Te", "2d", "1/3", "2/3", 0.8403]], "relaxed_in": "r²SCAN+rVV10", "starting_structure": "a calculated one from the Open Quantum Materials Database"}, "values": {"plasma_frequency_eV": 2.95, "rms_fermi_velocity_1e5_m_per_s": 4.84, "resistivity_times_mean_free_path_1e-16_ohm_m2": 29.3, "lowest_plasma_frequency_eV": 1.49, "highest_plasma_frequency_eV": 3.45, "resistivity_times_mean_free_path_along_best_axis_1e-16_ohm_m2": 21.8, "resistivity_times_mean_free_path_along_worst_axis_1e-16_ohm_m2": 94.7}, "ground_state": {"method": "r²SCAN+rVV10", "program": "dft", "energy_above_hull_meV_per_atom": 16, "magnetic_order": "none"}, "notes_on_the_results": {"notes": ["The plasma frequency is 3.45 eV in the ab plane and 1.49 along c, with a root mean square of 2.95. On their own k-mesh, these sums have 0.47 states per eV and atom at the Fermi level.", "The resistivity times λ is 21.8 × 10⁻¹⁶ Ω m² in the ab plane and 94.7 along c, with a harmonic mean of 29.3."]}, "run_times": {"this_property": ["r²SCAN+rVV10 single point with band energies (6 atoms, 243 k-points, bands at 54 k-points): 14 s on 4 vCPUs (AMD EPYC).", "r²SCAN+rVV10 single point with band energies, 8 runs (6 atoms, 243 k-points): from 9 s (bands at 303 k-points) to 27 s (bands at 2,234 k-points) on 16 vCPUs (AMD EPYC), summing to 1.9 min.", "BoltzTraP2, band interpolation and Boltzmann transport, 5 runs (6 atoms, 3 bands): from 3 s (54 irreducible k-points) to 33 s (2,234 irreducible k-points) on 4 vCPUs (Intel Xeon), summing to 48 s.", "Together these used 35 vCPU-minutes."]}}